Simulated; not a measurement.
{"formula": "CrRu2Ir5", "space_group": "Fmm2", "property": "altermagnetism and spin splitting", "method": {"name": "r²SCAN", "program": "dft", "known_error": "Its classing of a given order agreed with a second analysis for all 137 antiferromagnets in our tests, so it is as sure as the calculated order and structure."}, "notes": ["In the calculated order, spins are opposed in all of the Cr–Cr pairs at 5.11 Å and in none at 5.43 Å. The real crystal's pattern can be another.", "The values leave out spin–orbit coupling.", "The remaining notes are on the crystal's structure and ground state.", "r²SCAN puts the magnetic metals Cr, Fe and Co too low in energy beside many of their compounds, so one that has been made can seem unstable, most of all where that element is among its competing phases.", "r²SCAN can give a metal moments that are too large, or that the real one lacks, and can choose the wrong order."], "structure": {"cell": {"a": 5.43, "b": 8.661, "c": 9.416}, "sites": [["Cr", "4a", 0, 0, 0], ["Ru", "8c", 0, 0.2503, 0.1666], ["Ir", "4a", 0, 0, 0.5014], ["Ir", "8b", 0.25, 0.25, 0.4174], ["Ir", "8d", 0.2491, 0, 0.7483]], "relaxed_in": "r²SCAN", "starting_structure": "a calculated one from the Alexandria database"}, "values": {"is_altermagnet": false, "largest_spin_moment_within_a_sphere_μB": 2.43}, "ground_state": {"method": "r²SCAN", "program": "dft", "energy_above_hull_meV_per_atom": 33, "magnetic_order": "antiferromagnetic"}, "notes_on_the_results": {"notes": ["It isn't an altermagnet, since a translation takes one spin's atoms to the other's, which makes the two spins' bands the same at every k-point. None of the orders that were searched is one."]}}